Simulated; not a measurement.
{"formula": "Fe2Te", "space_group": "P-3m1", "property": "band gap", "method": {"name": "HSE06, without phonons or spin–orbit coupling", "program": "dft", "known_error": "In our tests HSE06 left no gap in two magnets that are measured to have one of about 1 eV or more."}, "notes": ["The calculation keeps the crystal's symmetry, so it could miss a gap that needs orbitals or charges to order, or atoms to pair.", "The remaining notes are on the crystal's structure and ground state.", "r²SCAN+rVV10 can give a metal moments that are too large, or that the real one lacks, and can choose the wrong order.", "r²SCAN puts the magnetic metals Cr, Fe and Co too low in energy beside many of their compounds, so this crystal's energy above the hull may be too high."], "caution": "The crystal's structure or ground state is in some doubt; see the notes after the results.", "structure": {"cell": {"a": 4.186, "c": 7.518}, "sites": [["Fe", "2c", 0, 0, 0.1526], ["Fe", "2d", "1/3", "2/3", 0.0716], ["Te", "2d", "1/3", "2/3", 0.7066]], "relaxed_in": "r²SCAN+rVV10", "starting_structure": "a calculated one from the Alexandria database"}, "values": {"band_gap_eV": 0.0}, "ground_state": {"method": "r²SCAN+rVV10", "program": "dft", "energy_above_hull_meV_per_atom": 67, "band_gap_eV": 0.0, "band_gap_with_spin_orbit_eV": 0.0, "magnetic_order": "ferromagnetic", "kind_of_order_is_decided_in_this_method": false}, "notes_on_the_results": {"notes": ["Neither spin has a gap at the Fermi level in HSE06.", "The remaining notes are on the crystal's structure and ground state.", "The magnetic order is undecided, since the lowest states are too close to rank with confidence."]}, "run_times": {"this_property": ["HSE06 single point with band energies, 2 runs (6 atoms, 196 k-points, bands at 6 k-points, spin-polarised): 45 to 51 s each on 16 vCPUs (AMD EPYC).", "PBEsol+U single point, 5 runs (6 atoms, 36 k-points, spin-polarised): 6 to 94 s each on 4 vCPUs (Intel Xeon), summing to 3.6 min.", "PBEsol+U search for the lowest filling of the orbitals (6 atoms, 36 k-points, spin-polarised, light settings): 2.3 min on 4 vCPUs (Intel Xeon).", "PBEsol+U single point, 2 runs (6 atoms, 36 k-points, spin-polarised): 12 to 15 s each on 4 vCPUs (Intel Xeon).", "Together these used 51 vCPU-minutes."]}}